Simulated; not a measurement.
{"step": "Rh(C2H4)2(Cp)* + O* → Rh(cyclo[CCHCHCHCH])(C2H4)2* + OH*", "abbreviations": {"Cp": "cyclopentadienyl, C5H5"}, "face": "Rh(100)", "about": "Part of a network of reactions for the thermal atomic layer deposition of Rh on itself. The slab was cut from the crystal at rev-vdW-DF2's lattice (a = 3.811 Å), and is 7.6 Å thick, with its lowest 60% of atoms held. In rev-vdW-DF2 its surface energy is 14% above that of the lowest face that was tried, (111). In rev-vdW-DF2's tests of this slab with Cl, CO and an adatom, a finer k-mesh than the energies' moved an energy of adsorption by up to 0.01 eV (0.6%), a wider cell (where the site was the same) by 0.007 eV (0.4%), and more held layers by 0.02 eV (1.1%), where the percentages are of those energies' mean size.", "method": "Plane-wave PAW DFT in our DFT code. rev-vdW-DF2 made the structures and vibrations, from starts that learned potentials proposed, and r²SCAN+rVV10, optB88-vdW and RPBE are single points on those structures. optB88-vdW is close kin to rev-vdW-DF2, so their agreement shows little, and RPBE has no dispersion, so it binds large fragments too weakly. A star marks what is adsorbed. Each fragment is alone in its cell on a clean face, where a film that grows is crowded and rough. Energies are electronic, with no zero-point energy unless they say so. The slab is Rh125, with its lowest 75 atoms held, in a cell of 1.82 nm² by 25 Å, with a dipole correction. Its k-mesh is 2×2 shifted for structures and 3×3 shifted for energies, which are extrapolated from a Gaussian smearing of 0.2 eV. Each energy had a search for lower electronic states. rev-vdW-DF2's also tested for a magnet, and the other methods have spin only where it found one. Wavenumbers are with the slab held still, so by the reduced mass the stretch of a bond to one of its atoms is too low, by up to about half where that atom is much the lighter. Reactants and products are each at their lowest found, and apart, from runs that aren't among those timed here. For a metal complex that any cycle doses, a whole silane, H2, O2, O3 and N2O, that is only among the forms in which it lands from the gas. Atoms count as bonded within 1.22 times the sum of their covalent radii plus 0.1 Å, and hollows of different stacking aren't told apart.", "search": "The learned potential PET-MAD began 18 scans and 40 guesses with the bonds half made, and refined the lowest, which it also tried at 24 other places. Another learned potential climbed from 32 copies of the lowest tops. DFT tried 2 of the lowest paths, and a lower one may exist. Moves between sites and conformers are taken to be faster than the step. One calculator jumped between all these structures, which is the likely cause of any warning on its trajectory's energy.", "known_errors": ["Against 15 barriers of small molecules on Ru, Rh, Ir and NiAl, derived from measurements (three are those of functionals that match molecular beams, one of them RPBE), the mean absolute error was 0.41 eV (46% of the mean size) in rev-vdW-DF2, 0.50 (55%) in r²SCAN+rVV10, 0.35 (39%) in optB88-vdW and 0.16 (18%) in RPBE. On average rev-vdW-DF2 put the 7 from the gas 0.56 eV (77%) too low, the 5 splittings on the surface 0.29 eV (31%) too low and the 3 recombinations 0.28 eV (22%) too high. In rev-vdW-DF2, 29 differences between them of over 0.2 eV (0.87 on average) were 58% off, and 86% had the right sign. So rev-vdW-DF2 missed our pass mark (0.2 eV and 25%, with differences under 50% off and 85% right in sign). RPBE met it. Trends between faces are barely tested. No measured case had a halogen, a precursor or a large ligand, or was on Mo or a silicide.", "In all 26 whole reactions that were checked against tabulated enthalpies (of metal halides, carbonyls and RuO₄), all four methods put the way from the gaseous precursor to the film too far uphill, by a mean 1.6 to 1.9 eV a molecule (47% to 57% of the mean size). Their spread doesn't show this error, and how it's shared among the steps is unknown.", "A random 162 steps were searched again on PET-MAD alone, about three times as hard and from another seed. In rev-vdW-DF2 its top was over 0.1 eV lower (about 14% of a typical barrier) in 24, and that much higher in 11. Only 10 of the lower ones were converged saddles that lead to the products, and those were at most 0.5 eV lower.", "As a test of the program alone, VASP made r²SCAN+rVV10 single points on the same structures for 1099 steps of smaller fragments without spin. Its barriers differed from our DFT code's by a mean 0.004 eV (0.6% of their mean size), and by at most 0.03."], "outcome": "The top is a saddle that was converged on DFT's forces, with a negative curvature along its mode. DFT relaxations from its two sides gave the structures before and after it. Those could stop at 0.05 eV/Å, so either may be a shelf and no true minimum.", "top_above_the_reactants_eV": {"rev-vdW-DF2": 1.07, "r²SCAN+rVV10": 1.18, "optB88-vdW": 1.12, "RPBE": 1.12, "range": "0.11 eV, 10% of their mean size (0.11 eV without RPBE)"}, "reaction_energy_eV": {"rev-vdW-DF2": -0.66, "r²SCAN+rVV10": -0.59, "optB88-vdW": -0.71, "RPBE": -0.81, "range": "0.22 eV, 32% of their mean size (0.12 eV without RPBE)", "signs": "agree"}, "rates": {"about": "By transition-state theory, at kT/h over the highest in free energy of the top and the two sides, with no tunnelling, diffusion or count of equivalent paths. Where two fragments meet, a constant is per site, and is to be multiplied by both coverages. The adsorbate's atoms vibrate harmonically on a rigid slab, with imaginary modes and those under 50 cm⁻¹ raised to that, which understates the entropy of what is loosely bound.", "°C": [200, 300, 400], "forward": {"rev-vdW-DF2_zero_point_change_to_the_top_eV": -0.13, "rev-vdW-DF2_prefactor_over_the_top_at_300_°C_per_s": "1.1e+12", "log10_rate_constant_per_s": {"rev-vdW-DF2": [2.0, 3.8, 5.0], "r²SCAN+rVV10": [0.9, 2.8, 4.2], "optB88-vdW": [1.5, 3.3, 4.6], "RPBE": [1.6, 3.4, 4.7], "range": [1.1, 1.0, 0.8], "range_without_RPBE": [1.1, 1.0, 0.8]}}, "backward": {"rev-vdW-DF2_zero_point_change_to_the_top_eV": -0.16, "rev-vdW-DF2_prefactor_over_the_top_at_300_°C_per_s": "1.3e+12", "log10_rate_constant_per_s": {"rev-vdW-DF2": [-4.6, -1.6, 0.4], "r²SCAN+rVV10": [-5.0, -2.0, 0.1], "optB88-vdW": [-5.7, -2.6, -0.4], "RPBE": [-6.7, -3.4, -1.1], "range": [2.1, 1.8, 1.5], "range_without_RPBE": [1.1, 1.0, 0.8]}}}, "in_rev-vdW-DF2": {"apart": {"Rh(C2H4)2(Cp)*": "Rh to 4 Rh; C to 2 Rh (×2); H to 1 Rh; C to 1 Rh (×4)", "O*": "O to 4 Rh", "Rh(cyclo[CCHCHCHCH])(C2H4)2*": "Rh to 4 Rh; C to 2 Rh; H to 1 Rh; C to 1 Rh (×5)", "OH*": "O to 2 Rh"}, "along_the_path": {"before": {"eV_against_the_top_on_the_structures_mesh": -1.04, "parting_C22–H23_Å": 1.09, "forming_H23–O24_Å": 2.31, "bonded": "Rh to 4 Rh; C to 2 Rh (×3); H to 1 Rh; C to 1 Rh (×3); O to 2 Rh"}, "top": {"eV_against_the_top_on_the_structures_mesh": 0.0, "parting_C22–H23_Å": 1.52, "forming_H23–O24_Å": 1.13, "bonded": "Rh to 4 Rh; C to 2 Rh (×4); H to 1 Rh; C to 1 Rh (×2); O to 2 Rh"}, "after": {"eV_against_the_top_on_the_structures_mesh": -1.37, "parting_C22–H23_Å": 4.04, "forming_H23–O24_Å": 0.98, "bonded": "Rh to 4 Rh; C to 1 Rh (×3); H to 1 Rh; C to 2 Rh (×3); O to 2 Rh"}}, "at_the_top": {"bonds_to_the_slab_Å": {"Rh1–Rh(s)": [2.57, 2.62, 2.72, 2.73], "C8–Rh(s)": [2.12, 2.46], "H9–Rh(s)": [1.88], "C14–Rh(s)": [2.36, 2.48], "C16–Rh(s)": [2.29, 2.52], "C18–Rh(s)": [2.16], "C20–Rh(s)": [2.1], "C22–Rh(s)": [2.24, 2.28], "O24–Rh(s)": [2.01, 2.02]}, "own_bonds_Å": {"Rh1–C2": 2.18, "Rh1–C5": 2.17, "C2–C5": 1.4, "C8–H9": 1.17, "Rh1–C11": 2.15, "C8–C11": 1.47, "Rh1–C14": 2.19, "Rh1–H15": 1.91, "C14–H15": 1.16, "C14–C16": 1.49, "C16–C18": 1.44, "C18–C20": 1.47, "C14–C22": 1.48, "C20–C22": 1.46}, "bader_charge_e": -0.96, "bader_charges_e": {"Rh1": 0.28, "C2": -0.1, "C5": -0.11, "C8": -0.16, "C11": -0.09, "C14": -0.19, "C16": -0.12, "C18": -0.09, "C20": -0.09, "C22": -0.33, "O24": -0.9}, "work_function_eV": {"clean": 5.37, "with_it": 4.68}, "d_band_centre_of_the_bonded_atoms_when_clean_eV": -1.69, "largest_move_of_a_slab_atom_Å": 0.14, "wavenumbers_cm-1": "749i 67 85 92 104 126 136 156 171 174 182 193 247 249 325 340 347 362 386 426 454 462 502 560 580 592 631 741 744 750 761 787 788 858 868 886 913 923 930 932 964 982 1002 1023 1045 1052 1103 1150 1172 1177 1182 1207 1223 1252 1283 1304 1324 1401 1405 1477 2241 2389 2956 2963 2985 2997 3035 3042 3067 3070 3084 3098", "structure_Å": "Rh1 0.00 0.00 1.89; C2 0.86 -1.49 3.24; H3 0.21 -1.64 4.10; H4 1.10 -2.39 2.67; C5 1.72 -0.37 3.17; H6 2.62 -0.41 2.55; H7 1.73 0.37 3.98; C8 -2.56 -1.39 1.92; H9 -3.71 -1.19 1.88; H10 -2.44 -2.43 2.24; C11 -1.92 -0.40 2.79; H12 -1.67 -0.76 3.79; H13 -2.42 0.58 2.81; C14 -0.11 2.18 2.02; H15 -0.18 1.56 2.99; C16 1.05 3.11 2.05; H17 1.99 2.83 2.52; C18 0.53 4.46 2.14; H19 1.05 5.27 2.65; C20 -0.94 4.38 2.05; H21 -1.59 5.14 2.49; C22 -1.34 2.99 1.83; H23 -2.85 2.86 1.84; O24 -3.94 2.93 1.54; Rh(s) -1.48 -1.22 0.10; Rh(s) -1.38 1.55 0.13; Rh(s) 1.27 -1.18 0.00; Rh(s) 1.32 1.57 0.09; Rh(s) -4.15 -1.13 0.06; Rh(s) 1.29 4.33 0.13; Rh(s) -1.40 4.34 -0.01; Rh(s) -4.12 4.30 0.09; Rh(s) -4.14 1.56 0.07"}}, "notes": ["Whatever has over nine atoms other than H is in a wider cell than the rest. Each energy is taken against its own cell's clean slab."], "doubts": ["Some of these results are doubtful; see the notes after them."], "notes_on_the_results": {"doubts": ["Rh(C2H4)2(Cp)* has a ring that lies on the slab, and holds its Rh by only one carbon, so it's well on the way to splitting.", "Rh(cyclo[CCHCHCHCH])(C2H4)2* has a ring that lies on the slab, and holds its Rh by only one carbon, so it's well on the way to splitting."]}, "run_times": ["a search for a fragment's poses with the learned potential PET-MAD (148 atoms): 2,364 s on 16 vCPUs (Intel Xeon).", "a search for a step's saddles with the learned potential PET-MAD (149 atoms): 2,192 s on 16 vCPUs (AMD EPYC).", "rev-vdW-DF2 search for a saddle and its ends in our DFT code, with the learned potential PET-MAD choosing the steps (149 atoms): 5,894 s on 16 vCPUs (Intel Xeon).", "rev-vdW-DF2 relaxation of a slab in our DFT code (125 atoms): 209 s on 16 vCPUs (Intel Xeon).", "a run of our DFT code that needed more memory, 2 runs (125 to 149 atoms): 253 to 912 s each on 16 vCPUs (AMD EPYC, Intel Xeon).", "rev-vdW-DF2 single point on a slab in our DFT code, with a search for lower electronic states, 2 runs (125 to 149 atoms): 770 to 1,073 s each on 32 vCPUs (Intel Xeon).", "r²SCAN+rVV10 single point on a slab in our DFT code, with a search for lower electronic states, 2 runs (125 to 149 atoms): 561 to 911 s each on 16 vCPUs (Intel Xeon).", "optB88-vdW single point on a slab in our DFT code, with a search for lower electronic states, 2 runs (125 to 149 atoms): 151 to 199 s each on 16 vCPUs (AMD EPYC).", "RPBE single point on a slab in our DFT code, with a search for lower electronic states, 2 runs (125 to 149 atoms): 126 to 285 s each on 16 vCPUs (AMD EPYC, Intel Xeon).", "rev-vdW-DF2 single point on a slab in our DFT code, with a search for lower electronic states (125 atoms): 210 s on 16 vCPUs (Intel Xeon).", "searches for saddles and their ends with a learned potential, and not DFT (149 atoms): 18 s on one shared H100.", "rev-vdW-DF2 force constants of an adsorbate by finite differences in our DFT code, 4 runs (149 atoms): 1,544 to 4,591 s each on 16 vCPUs (AMD EPYC, Intel Xeon)."]}